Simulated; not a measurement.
{"film": "amorphous In–Ga–Zn oxide (In:Ga:Zn = 3:2:1)", "defect": "one added H", "method": "Plane-wave PAW DFT in VASP 6.6.1, with the potentials In_d, Ga_d_GW, Zn, O and H, at 450 eV, in a periodic amorphous cell of about 72 metal atoms, made self-consistent at the one k-point (¼, ¼, ¼). Each run begins with a rough one in PBEsol, which in a charged cell gives a BRMIX warning, as it starts from neutral atoms. Every run is a single point at a structure that r²SCAN relaxed in our DFT code, in a cell that a learned potential had quenched. A defect's structure is a minimum from a search about one site. It needn't be the lowest there, nor its charge the stable one. The cell has one defect for about 100 O, and a uniform background cancels any charge. Its O are matched to the perfect film's by the least movement, which also names any vacant site, and a distance from the defect is from the nearest of that site and its H. r²SCAN and LAK are meta-GGAs, and HSE06 is a screened hybrid. A hyperfine coupling, as ESR or ENDOR sees it, is between the cell's one unpaired electron and a nucleus, with the atoms at rest, scalar relativity and no spin–orbit coupling. It has an isotropic (Fermi contact) part and a dipolar one, and its principal values include both. The core's polarisation is included for O, and left out for the metals. The nuclear g-factors are 5.586 for ¹H, −0.758 for ¹⁷O, 1.231 for ¹¹⁵In, 1.344 for ⁶⁹Ga and 0.350 for ⁶⁷Zn, from PySCF's table. An atom's spin is that within its own sphere, so the atoms' spins add up to less than one, and H's small sphere holds only about 37% of a neutral H atom's. The spread is the share of the atoms over which the spin lies, by the participation ratio of their spins' sizes. The pattern's standard deviation is that in field of all the ESR lines together, resolved splittings included, from the couplings of all the cell's In, Ga and H, taken as those isotopes, over all directions, at a g of 2 and in a much greater field. It isn't one line's width, and where one nucleus gives most of it, ESR may see separate lines. In, Ga and Zn count as bonded to O within 2.65, 2.35 and 2.5 Å, and to H within 2.45, 2.2 and 2.25, and H to O within 1.3.", "film's_making": "The film is modelled by 8 cubic, periodic and stoichiometric cells of 174 atoms, with no surface and no hydrogen of their own. A learned potential cooled each from a melt, at 10 K/ps from 1,900 to 700 K, at no pressure. r²SCAN relaxed the cells to zero pressure, though a cube keeps a shear stress of about 1 GPa, and aged them: it put a vacancy (neutral, and +2) or a proton at each O, or a hydride beside each metal atom, relaxed, undid that and relaxed again, and kept any form that was over 0.04 eV lower with no O–O or metal–metal bond. A wider search can still find lower ones. A sputtered or ALD film isn't made so, and its structure may differ.", "known_errors": "Such a form is almost never the stable one, and many sites have none. Of about 2,100, 99% lay over the mean of the two neighbouring charges in HSE06, and a neutral H atom by 1.7 to 3.2 eV. In eight small radicals in r²SCAN, each element's largest principal values were on average within 3% of those of PySCF with all electrons. In another, whose spin lies in a p orbital of O, r²SCAN's isotropic part there was 50% too large, and HSE06's 4%. At a Zn with spin in its d shell, the core's term that is left out can exceed the isotropic coupling. In six defects' cells in r²SCAN, four k-points moved the largest isotropic coupling by at most 3%, though in three the gap closed, so a larger cell, which wasn't tried, might not hold the electron so. LAK's and HSE06's values are at r²SCAN's structure, and would differ at their own. No second code has repeated a film.", "lab_check": "Against the largest principal values at ten nuclei, of interstitial Zn in ZnSe, H in CaF₂, muonium in MgO and the radicals ZnH, GaO and InO, HSE06's median miss was 5%, with eight within 30%, which passes our bars of 15% and three quarters. r²SCAN's was 5%, and LAK's 6%. But the only Ga and In among them, in GaO and InO, were 46 and 68% too small in HSE06, 30 and 44% in r²SCAN, and 10 and 12% in LAK. We found no measured coupling of a vacancy, or in a film.", "series": "Hyperfine couplings: added H atoms in amorphous In–Ga–Zn oxide (In:Ga:Zn = 3:2:1)", "cell": {"name": "cell 8, site 107", "atoms_with_no_defect": "In36 Ga24 Zn12 O102", "side_Å": 13.08, "film's_density_g/cm³": 6.15}, "charge": "0", "hydrogen_is": "H on metal", "atoms_within_4_Å_of_the_defect_or_described_below,_by_their_numbers_in_this_cell,_xyz_in_Å": "H 174: 0.00 0.00 0.00; Zn 64: 0.62 1.41 -0.65; O 154: 0.06 -1.95 1.05; Zn 65: -1.55 -0.81 1.51; O 131: -0.55 1.14 -2.22; O 73: 2.34 1.09 0.20; O 149: -0.47 2.67 0.52; Ga 57: 0.72 -2.77 -0.46; O 105: -0.69 0.47 2.80; Ga 58: -0.34 2.17 2.27; O 87: -0.40 -2.46 -1.99; O 117: -2.94 0.89 1.03; Ga 48: 3.22 -0.57 0.10; O 107: -2.79 -1.71 0.10; In 33: -0.23 -0.68 -3.24; O 137: 2.48 -2.20 -0.66; O 94: 2.63 -0.96 1.95; Ga 38: 1.29 -2.07 2.47; Zn 70: -2.33 2.57 -0.13; O 104: 1.67 0.10 -3.22; O 125: 1.30 3.05 -1.51; O 89: -2.68 -0.89 -2.48; Ga 54: -2.33 -2.60 -1.48; In 17: -3.76 -0.06 -0.75; Ga 44: 2.68 2.31 1.57; In 27: -2.04 2.33 -3.12", "about_this_form": ["This form is a minimum in r²SCAN, but not in HSE06. Relaxing it in HSE06 in our DFT code led to another structure, with a move of 1.5 Å and a formation energy about 2.0 eV lower, whose highest electron lies in the conduction band. All values here, HSE06's included, are at r²SCAN's structure."], "electrons": "one fewer than O²⁻, OH⁻, H⁻ and H₂ need, as with a neutral H atom or a hole on O", "spin's_spread": {"r²SCAN": 0.037, "LAK": 0.037, "HSE06": 0.032}, "atom_with_the_most_spin_in_its_sphere": {"r²SCAN": "H 174", "LAK": "H 174", "HSE06": "H 174"}, "nuclei,_which_are_any_H_and_the_atoms_with_the_most_spin_or_contact_density": [{"nucleus": "¹H of atom 174", "neighbours_(and_how_many_O_each_metal_has)": "Zn at 1.67 Å (4 O); nearest O at 2.22 and 2.55 Å", "spin_in_s,_p_and_d": {"r²SCAN": "0.210 0.001 0.000", "LAK": "0.210 0.000 0.000", "HSE06": "0.241 0.000 0.000"}, "isotropic_coupling_MHz": {"r²SCAN": 812, "LAK": 802, "HSE06": 913}, "principal_values_MHz": {"r²SCAN": [809, 812, 815], "LAK": [799, 802, 805], "HSE06": [910, 913, 916]}}, {"nucleus": "⁶⁷Zn of atom 64", "neighbours": "O at 1.95, 1.97, 1.98 and 2.03 Å; H at 1.67 Å; nearest metal In at 3.04 Å", "from_the_defect_Å": 1.67, "in_the_perfect_film": "O at 1.90, 1.93, 1.97 and 2.03 Å; nearest metal In at 3.08 Å", "moved_from_there_Å": 0.1, "spin_in_s,_p_and_d": {"r²SCAN": "-0.005 0.006 0.118", "LAK": "-0.006 0.003 0.127", "HSE06": "-0.004 0.011 0.103"}, "isotropic_coupling_MHz": {"r²SCAN": -25.7, "LAK": -31.1, "HSE06": -22.6}, "principal_values_MHz": {"r²SCAN": [1.3, -27.1, -51.3], "LAK": [-2.6, -32.4, -58.3], "HSE06": [4.3, -25.8, -46.4]}}, {"nucleus": "¹⁷O of atom 131", "neighbours_(and_how_many_O_each_metal_has)": "Zn at 1.98 Å (4 O), In at 2.11 Å (6 O), In at 2.11 Å (6 O), In at 2.54 Å (7 O)", "from_the_defect_Å": 2.55, "in_the_perfect_film": "Zn at 1.93 Å (4 O), In at 2.09 Å (5 O), In at 2.14 Å (6 O)", "moved_from_there_Å": 0.49, "spin_in_s,_p_and_d": {"r²SCAN": "0.006 0.096 0.000", "LAK": "0.007 0.100 0.000", "HSE06": "0.006 0.093 0.000"}, "isotropic_coupling_MHz": {"r²SCAN": -53.0, "LAK": -56.8, "HSE06": -48.9}, "principal_values_MHz": {"r²SCAN": [-34.8, -35.0, -89.3], "LAK": [-39.1, -39.3, -92.1], "HSE06": [-31.2, -31.4, -84.3]}}, {"nucleus": "¹⁷O of atom 154", "neighbours_(and_how_many_O_each_metal_has)": "Ga at 1.84 Å (4 O), Ga at 1.88 Å (4 O), Zn at 2.02 Å (5 O); H at 2.22 Å", "from_the_defect_Å": 2.22, "in_the_perfect_film": "Ga at 1.84 Å (4 O), Ga at 1.88 Å (4 O), Zn at 2.00 Å (5 O)", "moved_from_there_Å": 0.11, "spin_in_s,_p_and_d": {"r²SCAN": "0.005 0.092 0.000", "LAK": "0.006 0.097 0.000", "HSE06": "0.006 0.088 0.000"}, "isotropic_coupling_MHz": {"r²SCAN": -43.8, "LAK": -48.4, "HSE06": -41.6}, "principal_values_MHz": {"r²SCAN": [-25.8, -26.0, -79.8], "LAK": [-30.5, -30.8, -84.1], "HSE06": [-23.9, -24.3, -76.6]}}, {"nucleus": "⁶⁷Zn of atom 65", "neighbours": "O at 2.00, 2.02, 2.02, 2.08 and 2.25 Å; nearest metal Zn at 2.97 Å", "from_the_defect_Å": 2.31, "in_the_perfect_film": "O at 1.99, 2.00, 2.03, 2.09 and 2.21 Å; nearest metal Zn at 2.96 Å", "moved_from_there_Å": 0.04, "spin_in_s,_p_and_d": {"r²SCAN": "-0.002 -0.002 0.011", "LAK": "-0.002 -0.002 0.011", "HSE06": "-0.002 -0.002 0.009"}, "isotropic_coupling_MHz": {"r²SCAN": -9.0, "LAK": -8.9, "HSE06": -10.0}, "principal_values_MHz": {"r²SCAN": [-6.0, -10.2, -10.7], "LAK": [-5.8, -10.2, -10.6], "HSE06": [-7.5, -11.1, -11.4]}}, {"nucleus": "¹¹⁵In of atom 27", "neighbours": "O at 2.10, 2.11, 2.14, 2.19, 2.20 and 2.33 Å; nearest metal Ga at 3.01 Å", "from_the_defect_Å": 4.39, "in_the_perfect_film": "O at 2.09, 2.14, 2.14, 2.20, 2.20 and 2.37 Å; nearest metal Zn at 2.95 Å", "moved_from_there_Å": 0.08, "spin_in_s,_p_and_d": {"r²SCAN": "0.001 0.002 0.002", "LAK": "0.001 0.002 0.002", "HSE06": "0.001 0.002 0.002"}, "isotropic_coupling_MHz": {"r²SCAN": 25.3, "LAK": 21.7, "HSE06": 18.1}, "principal_values_MHz": {"r²SCAN": [20.9, 21.8, 33.2], "LAK": [17.3, 18.1, 29.7], "HSE06": [13.9, 14.7, 25.7]}}, {"nucleus": "¹¹⁵In of atom 33", "neighbours": "O at 2.05, 2.07, 2.11, 2.18, 2.58 and 2.58 Å; nearest metal In at 3.32 Å", "from_the_defect_Å": 3.31, "in_the_perfect_film": "O at 2.06, 2.08, 2.09, 2.17 and 2.47 Å; nearest metal Ga at 3.27 Å", "moved_from_there_Å": 0.21, "spin_in_s,_p_and_d": {"r²SCAN": "-0.001 -0.001 0.000", "LAK": "-0.001 -0.001 0.000", "HSE06": "-0.001 -0.001 0.000"}, "isotropic_coupling_MHz": {"r²SCAN": -19.4, "LAK": -24.7, "HSE06": -21.9}, "principal_values_MHz": {"r²SCAN": [-18.8, -19.2, -20.2], "LAK": [-24.0, -24.3, -25.8], "HSE06": [-21.5, -21.7, -22.6]}}], "ESR_pattern's_standard_deviation_mT": {"whole": {"r²SCAN": 15.1, "LAK": 15.1, "HSE06": 16.8}, "without_the_nucleus_that_adds_most": {"r²SCAN": 4.4, "LAK": 4.7, "HSE06": 3.9}}, "run_times": ["r²SCAN single point with spin, and hyperfine couplings, in VASP (175 atoms): 1,718 s on 16 vCPUs (Intel Xeon).", "LAK single point with spin, and hyperfine couplings, in VASP (175 atoms): 1,549 s on 16 vCPUs (Intel Xeon).", "HSE06 single point with spin, and hyperfine couplings, in VASP (175 atoms): 3,845 s on 32 vCPUs (AMD EPYC)."]}